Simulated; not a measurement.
{"formula": "Ba", "space_group": "Im-3m", "property": "relaxed structure and ground state", "method": {"name": "SCAN", "program": "VASP 6.6.1", "in_general": "The crystal is relaxed with density functional theory in VASP, a plane-wave PAW code, using SCAN, a meta-GGA functional, with spin. DFT starts from a learned potential's guess (PET-MAD or PET-OMat) where that lies near the starting structure, and from the starting structure too where the guess goes far. A few collinear magnetic orders are tried wherever a moment survives, and the relaxation keeps the starting symmetry unless such an order lowers it. All this is at 0 K, for perfectly ordered crystals, without zero-point energy, spin–orbit coupling, a Hubbard U or long-range dispersion forces. VASP gives the energies, forces and stresses, and our own optimiser moves the atoms and the cell, with the stress corrected for the finite cutoff."}, "values": {"volume_Å3_per_atom": 64.58, "density_g_per_cm3": 3.53, "formation_energy_eV_per_atom": 0.0, "band_gap_eV": 0.0, "magnetic_order": "none"}, "structure": {"cell": {"a": 5.055}, "sites": [["Ba", "2a", 0, 0, 0]], "relaxed_in": "SCAN", "starting_structure": "a measured one from the Crystallography Open Database", "before_relaxation": {"space_group": "Im-3m", "cell": {"a": 5.025}, "sites": [["Ba", "2a", 0, 0, 0]]}}, "measured": ["Measured at 300 K: a = 5.025 Å (Wyckoff, Crystal Structures, volume 1, 1963; COD 9008529). The relaxed volume is 1.8% larger."], "notes_on_the_results": {"notes": ["Relaxed Ba: space group Im-3m, 1 atom in the primitive cell, 64.58 Å³ per atom, 3.53 g/cm³", "Neighbours: Ba has 14 Ba (8 at 4.38 and 6 at 5.05 Å).", "Formation energy: 0.000 eV per atom, from bcc Ba (space group Im-3m).", "Magnetism: no moments survive from a start with parallel spins.", "Band gap (SCAN): none, so it is a metal. The density of states at the Fermi level, averaged over about 0.1 eV, is 1.18 per eV per atom."]}, "run_times": {"this_calculation": ["VASP, SCAN single point (1 atom, 5×5×5 k-mesh, spin-polarised, light settings): 23 s on 4 vCPUs (AMD EPYC).", "The learned potential PET-OMat, finite-difference Hessian to precondition DFT's relaxation, 2 runs (1 atom): 9 to 12 s each on 4 vCPUs (AMD EPYC).", "VASP, SCAN relaxation, 2 runs (1 atom): 35 s (9×9×9 k-mesh, 2 steps) and 75 s (12×12×12 k-mesh, 3 steps) on 4 vCPUs (AMD EPYC).", "VASP, SCAN single point with band energies (1 atom, 9×9×9 k-mesh, bands at 72 k-points): 39 s on 4 vCPUs (AMD EPYC).", "Together these used 13 vCPU-minutes."]}}